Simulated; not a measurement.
{"formula": "SeBr2", "space_group": "Fd-3m", "property": "Bader charges", "method": {"name": "r²SCAN+rVV10, with Bader's analysis of the density", "program": "our DFT code", "known_error": "In our tests on over 100 crystals, our DFT code's and VASP's mean charges of an element differed by 0.01 e in the median, and by about 0.3 e at most, in perchlorates, where our DFT code's match a calculation with all the electrons."}, "notes": ["A Bader charge is not an oxidation state: in a salt it's usually smaller, and in an alloy it also counts how the atoms share the space.", "Our own script averages the atoms' charges, and gives any maximum of the density on a bond between two like atoms of a non-metal or metalloid to those atoms.", "Electrons between the atoms, as in an electride, count as an atom's unless the density has a maximum there."], "caution": "The crystal's structure or ground state is in some doubt; see the notes after the results.", "structure": {"origin_choice": 2, "cell": {"a": 11.889}, "sites": [["Se", "8a", 0.125, 0.125, 0.125], ["Br", "16c", 0, 0, 0]], "relaxed_in": "r²SCAN+rVV10", "starting_structure": "a calculated one from the Open Quantum Materials Database"}, "values": {"mean_charges_e": {"Se": 0.21, "Br": -0.11}, "mean_basin_volumes_Å3": {"Se": 26.4, "Br": 36.9}}, "ground_state": {"method": "r²SCAN+rVV10", "program": "our DFT code", "energy_above_hull_meV_per_atom": 233, "magnetic_order": "none"}, "notes_on_the_results": {"notes": ["The basins leave out 52% of the cell, where the density is under 0.001 electrons per bohr³.", "The remaining notes are on the crystal's structure and ground state.", "Another structure of this formula, one from the Materials Project in space group P4_2/mnm, whose strongest bonds, judged by their lengths, form chains, lies 75 meV per atom below the crystal.", "In our runs, under 1% of the halogen-rich crystals that began from a measured structure were metals without moments. So the real crystal may distort, split its valences or take moments, and have a gap, though HSE06 seldom opened one in such a metal's own structure."]}, "run_times": {"this_property": ["Our DFT code, r²SCAN+rVV10 single point with Bader charges (6 atoms, 6×6×6 k-mesh): 21 s on 4 vCPUs (Intel Xeon)."]}}